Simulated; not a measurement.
{"formula": "DyCoIn5", "space_group": "P4/mmm", "property": "phonon spectrum", "method": {"name": "harmonic phonons by finite displacements in r²SCAN", "program": "Our DFT code for the forces and phonopy 4.13 for the interpolation, with our own scripts for the force constants and sums", "known_error": "In our tests on crystals that r²SCAN makes metals without moments, the entropy at 298 K was typically 2% from the measured one and at worst 13% too low (13 crystals), the highest optical frequency at Γ, without any longitudinal shift, typically 4% and at worst 14% (14), and the zone's boundary wasn't tested."}, "notes": ["The force constants are from frozen waves at 7 distinct wavevectors, on a superlattice that is at least 12 Å across.", "The electrons are smeared by 0.15 eV, which weakens any anomaly that comes from the Fermi surface.", "The sums over the modes are given whether or not the crystal survives to each temperature, and leave out anharmonicity, thermal expansion and the electrons' part.", "The sums also lack the part of the 4f electrons that are held in the core.", "The k-points can move a metal's low modes far: in our tests a denser mesh raised one by half in one metal, and made a large imaginary one real in another.", "An instability that the Fermi surface causes between the calculated wavevectors could be missed, as could a weak one to a uniform strain.", "The Debye temperature is that of a Debye spectrum with the same mean frequency, and can lie far from the usual one, which rests on the sound waves.", "The dispersion's lines are in the reciprocal axes of the conventional cell, and run from Γ up to the wave that doubles the primitive cell. A point with * is interpolated, which is least sure for the lowest branches, and can make a real mode imaginary.", "Our tests of these vibrations against measurement had no crystal with a partly filled 4f shell in the core.", "The remaining notes are on the crystal's structure and ground state.", "Dy is calculated as trivalent, with its 4f electrons held in the core, so their moment and levels are left out. Its PAW file is pslibrary's, regenerated with an added f projector that was set by agreement with VASP."], "values": {"has_imaginary_modes": false, "highest_frequency_cm-1": 205, "optical_frequencies_at_gamma_cm-1": [71, 71, 83, 84, 84, 93, 108, 108, 122, 133, 133, 147, 147, 156, 170, 173, 198, 198], "frequencies_at_zone_boundary_cm-1": {"Z": [42, 42, 48, 48, 80, 84, 87, 87, 91, 92, 118, 118, 122, 122, 154, 155, 155, 176, 181, 196, 196], "M": [43, 53, 64, 76, 80, 80, 92, 92, 101, 104, 126, 127, 127, 128, 128, 159, 162, 162, 190, 202, 202], "A": [46, 46, 73, 74, 74, 84, 84, 87, 98, 100, 106, 114, 132, 147, 147, 148, 148, 171, 186, 202, 202], "X": [62, 63, 69, 82, 83, 84, 85, 93, 105, 112, 116, 116, 118, 123, 135, 138, 158, 166, 177, 189, 205], "R": [69, 69, 73, 77, 83, 86, 90, 94, 97, 104, 111, 115, 119, 124, 140, 151, 151, 164, 176, 193, 202]}, "dispersion_cm-1": {"(ζ, 0, 0)": {"ζ = 0": [0, 0, 0, 71, 71, 83, 84, 84, 93, 108, 108, 122, 133, 133, 147, 147, 156, 170, 173, 198, 198], "ζ = 1/8*": [18, 23, 36, 69, 72, 84, 86, 87, 92, 106, 110, 119, 132, 136, 143, 144, 159, 170, 173, 197, 199], "ζ = 1/4*": [36, 43, 67, 68, 77, 82, 89, 90, 95, 101, 115, 116, 129, 136, 137, 139, 161, 169, 175, 194, 201], "ζ = 3/8*": [51, 59, 69, 78, 82, 88, 91, 92, 92, 107, 115, 116, 125, 127, 134, 138, 160, 167, 176, 191, 204], "ζ = 1/2": [62, 63, 69, 82, 83, 84, 85, 93, 105, 112, 116, 116, 118, 123, 135, 138, 158, 166, 177, 189, 205]}, "(ζ, ζ, 0)": {"ζ = 0": [0, 0, 0, 71, 71, 83, 84, 84, 93, 108, 108, 122, 133, 133, 147, 147, 156, 170, 173, 198, 198], "ζ = 1/8*": [26, 30, 52, 68, 72, 85, 85, 90, 92, 107, 109, 118, 128, 139, 140, 141, 161, 170, 174, 196, 199], "ζ = 1/4*": [49, 52, 61, 75, 84, 84, 88, 95, 102, 106, 111, 116, 118, 133, 133, 141, 163, 170, 179, 195, 201], "ζ = 3/8*": [50, 58, 63, 76, 80, 85, 88, 91, 105, 105, 120, 123, 125, 129, 134, 143, 163, 169, 187, 199, 202], "ζ = 1/2": [43, 53, 64, 76, 80, 80, 92, 92, 101, 104, 126, 127, 127, 128, 128, 159, 162, 162, 190, 202, 202]}, "(0, 0, ζ)": {"ζ = 0": [0, 0, 0, 71, 71, 83, 84, 84, 93, 108, 108, 122, 133, 133, 147, 147, 156, 170, 173, 198, 198], "ζ = 1/8*": [12, 12, 23, 68, 68, 84, 85, 85, 93, 109, 109, 119, 132, 132, 149, 149, 156, 171, 174, 198, 198], "ζ = 1/4*": [24, 24, 44, 62, 62, 87, 87, 87, 92, 110, 112, 112, 128, 128, 152, 152, 155, 174, 177, 197, 197], "ζ = 3/8*": [34, 34, 54, 54, 64, 87, 87, 90, 91, 98, 115, 115, 125, 125, 154, 154, 154, 176, 180, 197, 197], "ζ = 1/2": [42, 42, 48, 48, 80, 84, 87, 87, 91, 92, 118, 118, 122, 122, 154, 155, 155, 176, 181, 196, 196]}}, "density_of_states": {"bin_width_cm-1": 20, "percent_of_modes": [0, 1, 7, 14, 18, 17, 13, 9, 9, 7, 4]}, "mean_frequency_cm-1": 117, "mean_frequency_by_element_cm-1": {"Dy": 104, "Co": 169, "In": 109}, "debye_temperature_of_the_mean_frequency_K": 225, "widest_gap_cm-1": 0, "zero_point_energy_meV_per_atom": 21.8, "vibrational_free_energy_meV_per_atom": {"50 K": 21, "100 K": 15, "200 K": -11, "298 K": -49, "600 K": -208, "1000 K": -480}, "vibrational_entropy_J_per_K_mol_atoms": {"50 K": 6.0, "100 K": 16.9, "200 K": 32.0, "298 K": 41.5, "600 K": 58.6, "1000 K": 71.3}, "isochoric_heat_capacity_J_per_K_mol_atoms": {"50 K": 11.3, "100 K": 19.5, "200 K": 23.4, "298 K": 24.2, "600 K": 24.8, "1000 K": 24.9}, "isochoric_specific_heat_at_298_K_J_per_g_K": 0.213, "mean_on_site_force_constant_N_per_m": {"Dy": 112, "Co": 105, "In": 91}, "rms_displacement_along_one_axis_at_298_K_Å": {"Dy": 0.079, "Co": 0.085, "In": 0.093}, "rms_displacement_along_one_axis_at_0_K_Å": {"Dy": 0.033, "Co": 0.044, "In": 0.04}, "rms_displacement_by_axis_at_298_K_Å": {"Dy": {"c": 0.082, "perpendicular to c": 0.077}, "Co": {"c": 0.094, "perpendicular to c": 0.081}, "In": {"c": 0.09, "perpendicular to c": 0.094}}}, "structure": {"cell": {"a": 4.537, "c": 7.435}, "sites": [["Dy", "1a", 0, 0, 0], ["Co", "1b", 0, 0, 0.5], ["In", "1c", 0.5, 0.5, 0], ["In", "4i", 0, 0.5, 0.3072]], "relaxed_in": "r²SCAN", "starting_structure": "a calculated one from the Materials Project"}, "ground_state": {"method": "r²SCAN", "program": "our DFT code", "energy_above_hull_meV_per_atom": 0, "magnetic_order_without_4f_moments": "none"}, "notes_on_the_results": {"notes": ["The zone's boundary is listed only where a wave doubles the cell. The softest mode there has 77% of its kinetic energy on In and 23% on Dy, and moves the atoms mostly perpendicular to c. In moves furthest.", "The spectrum has no gap wider than 6 cm⁻¹."]}, "run_times": {"this_property": ["Our DFT code, r²SCAN single point (7 atoms, 576 k-points): 29 s on 4 vCPUs (Intel Xeon).", "Our DFT code, r²SCAN single point, 30 runs: from 38 s (7 atoms, 576 k-points) to 4.8 min (28 atoms, 144 k-points) on 16 vCPUs (Intel Xeon), summing to 59 min.", "phonopy, phonon spectrum and thermal properties from given force constants (7 atoms): 2 s on 4 vCPUs (AMD EPYC).", "phonopy, phonon density of states from given force constants (7 atoms): 1 s on 4 vCPUs (AMD EPYC).", "phonopy, phonon dispersion from given force constants (7 atoms): 1 s on 4 vCPUs (AMD EPYC).", "Together these used 16 vCPU-hours."]}}